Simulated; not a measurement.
{"formula": "RbPuH2Br8", "space_group": "P-1", "property": "magnetic ordering temperature, exchange couplings and magnons", "method": {"name": "r²SCAN+rVV10 fit to collinear orders' energies, with a classical Monte Carlo", "program": "The DFT code and UppASD 6.0.2", "known_error": "Our tests had too few crystals with such spins to give its error."}, "notes": ["The couplings are from the energies of collinear orders, with the relaxed crystal held. 14 runs were made, in cells of up to 24 atoms. The k-meshes have 30 to 36 points.", "The Curie–Weiss temperature is much rougher than an ordering temperature, and can have the wrong sign where couplings compete.", "With the same couplings, quantum spins S would have mean-field and Curie–Weiss temperatures (S + 1)/S times as large as these classical ones.", "The remaining notes are on the crystal's structure and ground state.", "A partly filled 5f shell has several states in r²SCAN, and a calculation can end in one that is up to 0.1 eV per atom above the lowest, with another gap and another ranking of the magnetic orders.", "r²SCAN puts the filled 5f levels of plutonium too high and the empty ones too low, so the real gap may be much wider than r²SCAN's, as it was by 1.5 to 2 eV in our tests of three dioxides.", "r²SCAN+rVV10 can choose the wrong magnetic order, or give one to a crystal that really has none."], "caution": "Some of these results are doubtful; see the notes after them.", "structure": {"cell": {"a": 6.643, "b": 8.14, "c": 6.852, "alpha": 85.95, "beta": 98.77, "gamma": 101.56}, "sites": [["Rb", "1a", 0, 0, 0], ["Pu", "1e", 0.5, 0.5, 0], ["H", "2i", 0.3768, 0.8124, 0.6033], ["Br", "2i", 0.2, 0.8956, 0.5572], ["Br", "2i", 0.1275, 0.4331, 0.7857], ["Br", "2i", 0.4245, 0.7854, 0.1184], ["Br", "2i", 0.3453, 0.324, 0.3114]], "relaxed_in": "r²SCAN+rVV10", "starting_structure": "a calculated one from the Alexandria database"}, "values": {"neel_temperature_K": null}, "ground_state": {"method": "r²SCAN+rVV10", "program": "dft", "energy_above_hull_meV_per_atom": 44, "magnetic_order": "antiferromagnetic"}, "notes_on_the_results": {"notes": ["The fit is too poor for any of the figures below to be given as a value. Such a misfit comes from couplings of more than two spins, from orbitals that are filled differently in different orders, or from longer couplings than could be fitted.", "They are fitted to E = −Σ J e·e over pairs of unit vectors, so a positive J favours parallel spins. There are 4 couplings, out to 8.8 Å, which take in those of longer bonds. Of the couplings, 2 are too small to tell from none, and taken as none. The fit misses the energies by 0.31 meV per spin, where those energies span 1.8 meV per spin. The spins are Pu 3.0 μB, by the orders' net moments. Spin–orbit coupling is left out, and the functional describes the f moments of Pu badly, so what follows may be far from the truth.", "The chief couplings in meV, each with the first atom's number of such neighbours and how their spins lie: Pu–Pu −0.27 (2 at 6.64 Å, opposed), −0.46 (2 at 6.85 Å, opposed).", "All of one atom's couplings add up to: Pu +1.47 meV. In such a sum each counts as positive where it favours this order. In the model, parallel spins lie 1.5 meV per spin above this order, with the structure held.", "In the model this order is stable against every small turn, so no spiral, canting or other order lies lower.", "In a classical Monte Carlo (UppASD) it orders at 2.3 K, against 5.7 K in mean field. In one direction its order has next to no stiffness, since its layers or chains are hardly coupled or since couplings cancel, and a lone layer or chain of such spins never quite orders. So the Monte Carlo's figure is only an estimate: the temperature at which the order spreads across the finite sample that was simulated, or across one of its layers. Whether and where the real crystal orders would depend on its anisotropy and on quantum fluctuations, which are left out. The Curie–Weiss temperature is −5.7 K for these classical spins.", "Magnons, by UppASD's linear spin-wave theory without anisotropy: their band is 0.98 meV wide, and long waves travel at 0.82 km/s in the fastest direction. The long waves' speed in the slowest direction couldn't be settled.", "The remaining notes are on the crystal's structure and ground state.", "The crystal's relaxation moved far from the starting structure.", "The crystal's strongest bonds, judged by their lengths, formed layers before its relaxation, and now form a three-dimensional network.", "The ground state's moments on plutonium are the spins alone, without the orbital moments that spin–orbit coupling brings. The real moments on plutonium, and their order, may be quite different, or they may vanish."]}, "run_times": {"this_property": ["r²SCAN+rVV10 single point, 14 runs (24 atoms, spin-polarised): from 82 s (32 k-points) to 4.4 min (36 k-points) on 16 vCPUs, summing to 42 min.", "UppASD, classical Heisenberg Monte Carlo temperature scan with the model's ground state and spin waves (2 spins and 4 couplings per cell, supercells of some thousands of spins): 70 s on 16 vCPUs (AMD EPYC).", "Together these used 11 vCPU-hours."]}}